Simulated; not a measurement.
{"formula": "Sr6RhN", "space_group": "C2/m", "property": "Bader charges", "method": {"name": "r²SCAN+rVV10, with Bader's analysis of the density", "program": "our DFT code", "known_error": "In our tests on over 100 crystals, our DFT code's and VASP's mean charges of an element differed by 0.01 e in the median, and by about 0.3 e at most, in perchlorates, where our DFT code's match a calculation with all the electrons."}, "notes": ["Sites are numbered by element in the order of the structure's list, and are given only where an element's atoms differ by 0.05 e or more.", "A Bader charge is not an oxidation state: in a salt it's usually smaller, and in an alloy it also counts how the atoms share the space.", "Our own script averages the atoms' charges, and gives any maximum of the density on a bond between two like atoms of a non-metal or metalloid to those atoms.", "The remaining notes are on the crystal's structure and ground state.", "r²SCAN+rVV10 can give a metal moments that are too large, or that the real one lacks, and can choose the wrong order."], "caution": "Some of these results are doubtful; see the notes after them.", "values": {"mean_charges_e": null}, "structure": {"cell": {"a": 7.125, "b": 12.613, "c": 6.983, "beta": 108.01}, "sites": [["Sr", "4i", 0.2582, 0, 0.7209], ["Sr", "8j", 0.2201, 0.3554, 0.7412], ["Rh", "2a", 0, 0, 0], ["N", "2d", 0, 0.5, 0.5]], "relaxed_in": "r²SCAN+rVV10", "starting_structure": "a calculated one from the Alexandria database"}, "ground_state": {"method": "r²SCAN+rVV10", "program": "our DFT code", "energy_above_hull_meV_per_atom": 71, "magnetic_order": "ferromagnetic", "kind_of_order_is_decided_in_this_method": false}, "notes_on_the_results": {"notes": ["A run for this analysis departs from the ground state's: a moment differs by 0.18 μB. So one of the two isn't converged, or they are in different states. For that reason its figures, which follow, don't count as the crystal's values.", "Bader charges, in e, as each element's mean: Sr +0.78, Rh −2.63 and N −2.05.", "Where an element's atoms differ, their charges by site are: Sr1 +0.52 and Sr2 +0.91.", "The atoms' regions have mean volumes, in Å³, of: Sr 36.3, Rh 57.1 and N 23.4.", "The remaining notes are on the crystal's structure and ground state.", "The magnetic order is undecided, since no order with opposed spins was tried."]}, "run_times": {"this_property": ["Our DFT code, r²SCAN+rVV10 single point with Bader charges, 2 runs (8 atoms, 288 k-points, spin-polarised): 63 to 92 s each on 16 vCPUs (AMD EPYC)."]}}